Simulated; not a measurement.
{"step": "Ru(acac)2(CO)2* → Ru(acac)2(CO)* + CO*", "covered_by": "Al*, 10 in the cell, or 5.9 a nm²", "abbreviations": {"acac": "acetylacetonate, C5H7O2"}, "face": "Ru(10-15)", "about": "Part of a network of reactions for the thermal atomic layer deposition of Ru on itself. The slab was cut from the crystal at rev-vdW-DF2's lattice (a = 2.711, c = 4.276 Å), and is 7.2 Å thick, with its lowest 50% of atoms held. It has narrow (0001) terraces, between steps of both close-packed sorts. In rev-vdW-DF2's tests of this slab with Cl, CO and an adatom, a finer k-mesh than the energies' moved an energy of adsorption by up to 0.01 eV (0.6%), a wider cell (where the site was the same) by 0.01 eV (0.6%), and more held layers by 0.13 eV (7.0%), where the percentages are of those energies' mean size.", "method": "Plane-wave PAW DFT in our DFT code. rev-vdW-DF2 made the structures and vibrations, from starts that learned potentials proposed, and r²SCAN+rVV10, optB88-vdW and RPBE are single points on those structures. optB88-vdW is close kin to rev-vdW-DF2, so their agreement shows little. RPBE has no dispersion, so it binds large fragments too weakly, to the slab and to each other. A star marks what is adsorbed. Energies are electronic, with no zero-point energy unless they say so. PET-MAD ran with D3 dispersion. The slab is Ru100, with its lowest 50 atoms held, in a cell of 1.69 nm² by 27.5 Å, with a dipole correction. Its k-mesh is 2×2 shifted for structures and 2×2 shifted for energies, which are extrapolated from a Gaussian smearing of 0.2 eV. Each energy had a search for lower electronic states. rev-vdW-DF2's also tested for a magnet, and the other methods have spin only where it found one. In a bond or a structure the slab's atoms are marked (s) and the layer's (l), and z is from the slab's highest atom under the layer alone. Atoms count as bonded within 1.22 times the sum of their covalent radii plus 0.1 Å, and hollows of different stacking aren't told apart. Wavenumbers are with the slab held still, so by the reduced mass the stretch of a bond to one of its atoms is too low, by up to about half where that atom is much the lighter. The layer is held still too, so the stretch of a heavy atom's bond to one of its light atoms can be several times too low. The layer serves as the surface. Its atoms stay near their places in the lowest arrangement found in which all touch the slab, and none of the slab's moves by over about 1.8 Å. Each energy is taken against that layer alone. Whatever the equation names is added to the whole layer. Whether such a layer would form, or last at a process's temperature, isn't tested here. Each reactant and product is at its lowest found, in a cell of its own with the whole layer.", "the_layer_alone_in_rev-vdW-DF2": {"copies_by_their_bonds": {"Al to 5 Ru": 10}, "contacts_of_bonding_length_between_copies": {"Al–Al": 10}}, "search": "The learned potential PET-MAD began 18 scans and 40 guesses with the bonds half made, and refined the lowest. DFT tried 2 of its lowest paths, and a lower one may exist. Moves between sites are taken to be faster than the step.", "known_errors": ["Against 15 barriers of small molecules on Ru, Rh, Ir and NiAl, derived from measurements (three are those of functionals that match molecular beams, one of them RPBE), the mean absolute error was 0.41 eV (46% of the mean size) in rev-vdW-DF2, 0.50 (55%) in r²SCAN+rVV10, 0.35 (39%) in optB88-vdW and 0.16 (18%) in RPBE. On average rev-vdW-DF2 put the 7 from the gas 0.56 eV (77%) too low, the 5 splittings on the surface 0.29 eV (31%) too low and the 3 recombinations 0.28 eV (22%) too high. In rev-vdW-DF2, 29 differences between them of over 0.2 eV (0.87 on average) were 58% off, and 86% had the right sign. So rev-vdW-DF2 missed our pass mark (0.2 eV and 25%, with differences under 50% off and 85% right in sign). RPBE met it. Trends between faces are barely tested. No measured case had a halogen, a precursor or a large ligand, or was on Mo or a silicide.", "In all 26 whole reactions that were checked against tabulated enthalpies (of metal halides, carbonyls and RuO₄), all four methods put the way from the gaseous precursor to the film too far uphill, by a mean 1.6 to 1.9 eV a molecule (47% to 57% of the mean size). Their spread doesn't show this error, and how it's shared among the steps is unknown.", "That check is of clean faces. Among spectators only two values were checked, water's binding among O on Ru and CO's barrier to burning among O on Rh (with 0.44 of a layer, against the measured 0.5), and the mean absolute error was 0.18 eV (20% of the mean size) in rev-vdW-DF2, 0.33 (37%) in r²SCAN+rVV10, 0.18 (21%) in optB88-vdW and 0.27 (30%) in RPBE. These are too few for a pass.", "A lower arrangement may exist. A fragment that is no step's reactant has seldom had such a start.", "Of 161 random states and tops on covered faces, a search twice as long from another seed found one lower by over 0.1 eV for 29 (18%), by 1.12 eV at most, and only a higher one for 25. It found one for 1 of the 2 that had none.", "In 14 random cases with no spin in the narrower cells, VASP's r²SCAN+rVV10 gave the saddles' heights over their two ends within 0.008 eV of this program's on average (1.0% of their mean size), and 0.04 eV at worst."], "outcome": "The top is a saddle that was converged on DFT's forces, with a negative curvature along its mode. DFT relaxations from its two sides gave the structures before and after it. Those could stop at 0.05 eV/Å, so either may be a shelf and no true minimum.", "top_above_the_reactants_eV": {"covered": {"rev-vdW-DF2": 1.04, "r²SCAN+rVV10": 1.08, "optB88-vdW": 1.02, "RPBE": 0.87, "range": "0.21 eV, 21% of their mean size (0.06 eV without RPBE)"}}, "top_above_the_free_molecule_eV": {"covered": {"rev-vdW-DF2": -3.5, "r²SCAN+rVV10": -4.0, "optB88-vdW": -3.57, "RPBE": -0.56, "range": "3.44 eV, 118% of their mean size (0.50 eV without RPBE)", "signs": "agree"}}, "rates": {"about": "By transition-state theory, at kT/h over the highest in free energy of the top and the two sides, with no tunnelling, diffusion or count of equivalent paths. Where two fragments meet, a constant is per site, and is to be multiplied by both coverages. The adsorbate's atoms vibrate harmonically on a rigid slab, with imaginary modes and those under 50 cm⁻¹ raised to that, which understates the entropy of what is loosely bound. They leave out the layer's own vibrations and the entropy of its arrangements. The products apart have no energy here, so no rise to them is counted.", "°C": [200, 300, 400], "forward": {"rev-vdW-DF2_zero_point_change_to_the_top_eV": 0.0, "rev-vdW-DF2_prefactor_over_the_top_at_300_°C_per_s": "8.6e+12", "log10_rate_constant_per_s": {"rev-vdW-DF2": [1.9, 3.8, 5.2], "r²SCAN+rVV10": [1.4, 3.5, 4.9], "optB88-vdW": [2.1, 4.0, 5.3], "RPBE": [3.7, 5.3, 6.5], "range": [2.3, 1.8, 1.6], "range_without_RPBE": [0.7, 0.5, 0.4]}}, "from_the_gas": {"about": "Of an ideal gas that is trapped at every collision, and then either leaves or takes this step, on 15 sites a nm².", "collisions_per_site_and_s_at_10_Pa": [4300.0, 3900.0, 3600.0], "log10_chance_per_collision": {"rev-vdW-DF2": [0.0, 0.0, 0.0], "r²SCAN+rVV10": [0.0, 0.0, 0.0], "optB88-vdW": [0.0, 0.0, 0.0], "RPBE": [-0.6, -1.6, -2.4], "range": [0.6, 1.6, 2.4], "range_without_RPBE": [0.0, 0.0, 0.0]}}}, "in_rev-vdW-DF2": {"apart": {"Ru(acac)2(CO)2*": "Ru to 3 Ru; O to 1 Al (×2); C to 1 Al; C to 1 Al and 2 Ru; O to 2 Al (×2); C to 2 Ru"}, "along_the_path": {"before": {"eV_against_the_top_on_the_structures_mesh": -0.81, "parting_Ru1–C32_Å": 1.96, "bonded": "Ru to 1 Al and 2 Ru; O to 1 Al (×4); C to 1 Al; C to 1 Ru (×2)"}, "top": {"eV_against_the_top_on_the_structures_mesh": 0.0, "parting_Ru1–C32_Å": 2.96, "bonded": "Ru to 1 Al and 2 Ru; O to 1 Al (×4); C to 1 Al; C to 1 Ru; C to 1 Al and 2 Ru"}, "after": {"eV_against_the_top_on_the_structures_mesh": -0.12, "parting_Ru1–C32_Å": 3.41, "bonded": "Ru to 2 Al and 2 Ru; O to 1 Al (×4); C to 1 Al; C to 1 Ru; C to 1 Al and 2 Ru"}}, "at_the_top": {"bonds_to_the_slab_Å": {"Ru1–Al(l)": [2.45], "Ru1–Ru(s)": [2.62, 2.94], "O7–Al(l)": [1.91], "C8–Al(l)": [2.25], "O21–Al(l)": [1.78], "C30–Ru(s)": [1.99], "O31–Al(l)": [1.92], "C32–Ru(s)": [1.85, 2.47], "C32–Al(l)": [2.42], "O33–Al(l)": [2.01]}, "own_bonds_Å": {"C2–C6": 1.48, "C6–O7": 1.28, "C6–C8": 1.45, "C8–C10": 1.47, "C10–C11": 1.5, "Ru1–O15": 2.07, "C10–O15": 1.26, "C16–C20": 1.49, "C20–O21": 1.3, "C20–C22": 1.39, "C22–C24": 1.42, "C24–C25": 1.51, "Ru1–O29": 2.06, "C24–O29": 1.27, "Ru1–C30": 1.87, "C30–O31": 1.27, "C32–O33": 1.25}, "bader_charge_e": -3.2, "bader_charges_e": {"Ru1": 0.3, "C2": -0.01, "C6": 0.77, "O7": -1.29, "C8": -0.42, "C10": 0.84, "C11": -0.0, "O15": -1.13, "C16": -0.0, "C20": 0.72, "O21": -1.38, "C22": -0.05, "C24": 0.8, "C25": 0.01, "O29": -1.1, "C30": 0.47, "O31": -1.32, "C32": 0.49, "O33": -1.3}, "work_function_eV": {"the_layer_alone": 4.55, "with_it": 3.81}, "wavenumbers_cm-1": "171i 23 45 52 56 64 73 89 92 100 106 123 129 131 144 152 161 164 171 181 190 194 204 230 247 249 267 288 317 345 371 381 382 417 443 447 455 491 501 510 537 539 557 619 632 645 653 777 828 899 915 918 942 972 987 992 994 998 1007 1010 1024 1159 1188 1204 1246 1292 1326 1327 1337 1340 1357 1371 1376 1399 1403 1414 1417 1418 1420 1426 1444 1475 1494 1526 1539 2588 2852 2884 2948 2949 2988 2997 3008 3027 3034 3046 3057 3063 3096", "structure_Å": "Ru1 0.00 0.00 2.30; C2 -4.97 -0.52 3.11; H3 -5.46 0.08 3.88; H4 -5.63 -0.50 2.19; H5 -4.87 -1.57 3.40; C6 -3.66 0.02 2.67; O7 -2.86 -0.80 2.10; C8 -3.39 1.44 2.76; H9 -4.27 2.02 3.07; C10 -2.17 1.94 3.40; C11 -2.21 3.33 3.97; H12 -1.31 3.51 4.56; H13 -3.11 3.50 4.58; H14 -2.24 4.05 3.13; O15 -1.09 1.31 3.48; C16 -2.78 -4.23 3.19; H17 -2.43 -5.21 2.83; H18 -3.43 -3.83 2.38; H19 -3.37 -4.35 4.11; C20 -1.63 -3.29 3.37; O21 -0.82 -3.15 2.35; C22 -1.41 -2.64 4.58; H23 -2.04 -2.96 5.41; C24 -0.40 -1.70 4.88; C25 -0.10 -1.38 6.32; H26 0.97 -1.51 6.51; H27 -0.33 -0.31 6.51; H28 -0.67 -2.00 7.02; O29 0.32 -1.06 4.03; C30 1.75 0.05 1.65; O31 2.84 0.46 2.17; C32 0.64 2.68 1.22; O33 1.40 3.07 2.13; Ru(s) -0.46 1.79 0.02; Ru(s) 0.96 -0.60 -0.06; Al(l) -1.71 -0.47 0.61; Al(l) -3.02 2.00 0.62; Al(l) -0.29 -2.76 0.71; Al(l) 4.05 1.09 0.83; Ru(s) 0.78 3.98 -0.88; Al(l) 2.85 3.60 0.83"}}, "notes": ["On the clean face's lowest proposed path DFT found no saddle, as it only falls towards the products, so there is no top to compare."], "run_times": ["a search for a fragment's layers with the learned potential PET-MAD (135 atoms): 1,962 s on 16 vCPUs (AMD EPYC).", "anneals by molecular dynamics, and relaxations with a learned potential, and not DFT (110 atoms): 121 s on one shared H100.", "relaxations with a learned potential, and not DFT (110 atoms): 2 s on one shared H100.", "rev-vdW-DF2 relaxation of a slab in our DFT code, 2 runs (110 atoms): 91 to 99 s each on 16 vCPUs (AMD EPYC).", "rev-vdW-DF2 single point on a slab in our DFT code, with a search for lower electronic states, 4 runs (110 to 143 atoms): 54 to 1,630 s each on 16 vCPUs (AMD EPYC).", "a search for a fragment's poses with the learned potential PET-MAD (143 atoms): 2,476 s on 16 vCPUs (AMD EPYC).", "a search for a step's saddles with the learned potential PET-MAD (143 atoms): 3,347 s on 16 vCPUs (Intel Xeon).", "rev-vdW-DF2 search for a saddle and its ends in our DFT code, with the learned potential PET-MAD choosing the steps (143 atoms): 2,448 s on 16 vCPUs (Intel Xeon).", "r²SCAN+rVV10 single point on a slab in our DFT code, with a search for lower electronic states, 2 runs (110 to 143 atoms): 433 to 489 s each on 16 vCPUs (AMD EPYC, Intel Xeon).", "optB88-vdW single point on a slab in our DFT code, with a search for lower electronic states, 2 runs (110 to 143 atoms): 95 to 177 s each on 16 vCPUs (AMD EPYC).", "RPBE single point on a slab in our DFT code, with a search for lower electronic states, 2 runs (110 to 143 atoms): 60 to 67 s each on 16 vCPUs (AMD EPYC).", "rev-vdW-DF2 force constants of an adsorbate by finite differences in our DFT code, 6 runs (143 atoms): 1,199 to 4,983 s each on 16 vCPUs (AMD EPYC, Intel Xeon)."]}